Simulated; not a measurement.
{"property": "adsorption energy", "adsorbate": "TiCl4", "adsorbate_name": "titanium tetrachloride", "adsorbate_formula": "Cl4Ti", "surface": "bare MgO(100)", "series": ["Adsorption of compounds of Ti on bare MgO(100), changing the ligands", "Adsorption of the compounds MCl4 on bare MgO(100), changing the central atom M", "Adsorption of TiCl4 on bare oxides, changing the oxide"], "definition": "The energy of the slab with one adsorbate, less those of the relaxed clean slab and the free adsorbate, so that a negative one means binding. It has no zero-point, thermal or spin–orbit term.", "method": "Plane-wave PAW DFT, with a dipole correction and Gaussian smearing of 0.01 eV, extrapolated to none. r²SCAN+rVV10 relaxed the slabs at a cutoff of 570 eV with the Γ point. rev-vdW-DF2, RPBE-D3, HSE06-D3 and ωB97M-V are self-consistent single points on those structures, at 510 eV (570 for ωB97M-V). D3 is the dftd3 library's, with zero damping for RPBE and Becke–Johnson damping for HSE06. The free adsorbate is in a box, at Γ. The DFT code's cutoffs are the middle of a smooth edge, and its single points have its search for lower electronic states. The slab's runs have no spin, and that with the adsorbate was tested for a magnetic state.", "slab": "The slab was cut from the bulk crystal, with 3 planes, of which the lowest is held. Its back is bare and relaxed. Its cell has 48 Mg and 48 O, and one adsorbate on one side, which is 0.71 per nm².", "search": "The learned potential PET-MAD with D3 and another learned potential proposed poses from 208 starts and 48 further moves. DFT took a few steps in 7 trials, and went on to relax 2. The search was for the whole molecule, and didn't look for its reactions, whose products may lie much lower. Starts were put in contact, so a barrier may lie between the gas and a structure here.", "known_errors": "Against 25 measured energies of small molecules on bare MgO, TiO₂ and ZnO, r²SCAN+rVV10 passed our check. It missed them by 0.12 eV on average (20% of their mean), always binding too strongly, and changes between like cases by 0.08 eV (23%). The other methods' errors in the energies were 9% in rev-vdW-DF2, 17% in RPBE-D3, 24% in HSE06-D3 and 19% in ωB97M-V. None of those adsorbates had Cl or Ti, so this case counts as unchecked. In 76 adsorptions of molecules on silicon and, less often, its oxide and nitride, mostly weak ones, the mean differences from our values corrected to CCSD(T) were 8% (0.05 eV) for r²SCAN+rVV10, 10% for rev-vdW-DF2, 12% for ωB97M-V, 15% for RPBE-D3 and 17% for HSE06-D3. In 70 random cases, two searches that were at least as thorough as this one differed by over 0.05 eV in five (by up to 1.2 eV, or about 50%), and in a sixth only one of them found a minimum with the molecule whole. So a lower structure is missed in a few per cent or more. In 25 cases, 1.3 to 2 times the area moved the energy by 0.02 eV on average (1%), and 0.19 at most. In 27 cases on nine crystalline faces, a slab half as thick again moved it by 0.01 eV on average (1%) and 0.08 at most, but on rutile TiO₂(110) the thickness moved it by up to 0.3 eV (12%).", "adsorption_energy_eV": {"r²SCAN+rVV10": -2.31, "rev-vdW-DF2": -1.89, "RPBE-D3": -2.06, "HSE06-D3": -2.85, "ωB97M-V": -2.41}, "agreement": "The 5 functionals agree on the sign. They span 0.96 eV, or 42% of r²SCAN+rVV10's value.", "in_r²SCAN+rVV10": {"geometry": {"about": "A bond here is a distance within 0.4 Å of the sum of two covalent radii, or 0.3 Å with H.", "binding": "Its Ti is bonded to 1 O of the surface; 4 of its Cl are each bonded to 1 Mg of the surface. Within the slab 1 Mg–O bond opened.", "bonds_to_the_surface": {"adsorbate Ti (which had bonds to 4 Cl) to surface O (which had bonds to 5 Mg)": {"ang": [1.77], "bond_index_ICOBI": [1.27]}, "adsorbate Cl (which had bonds to 1 Ti) to surface Mg (which had bonds to 5 O)": {"ang": [2.65, 2.65, 2.65, 2.65], "bond_index_ICOBI": [0.1, 0.1, 0.1, 0.1]}}, "height_of_its_lowest_Ti_over_the_outermost_Mg_and_O_ang": 2.3, "its_most_changed_bonds_free_and_adsorbed_ang": {"Ti–Cl": [[2.172, 2.317], [2.172, 2.317], [2.172, 2.317], [2.172, 2.317]]}, "largest_move_in_the_slab_but_for_H_ang": {"O": 0.53}, "shortest_distance_to_its_periodic_images_ang": 8.64}, "parts_of_the_energy_eV": {"straining_the_slab": 1.56, "straining_the_adsorbate": 2.7, "joining_the_two_in_those_shapes": -6.57}, "rVV10's_term_within_the_whole_eV": -0.46, "bader_charges_e": {"net_on_the_adsorbate's_atoms": -0.54, "at_its_closest_bonds_before_and_after": {"adsorbate Ti (which had bonds to 4 Cl)": [2.03, 2.11], "surface O (which had bonds to 5 Mg)": [-1.74, -1.35], "adsorbate Cl (which had bonds to 1 Ti)": [-0.51, -0.66], "surface Mg (which had bonds to 5 O)": [1.74, 1.75]}}, "dipole_of_the_free_adsorbate_debye": 0.0, "shift_of_the_vacuum_level_on_adsorption_eV": 1.04, "vibrations": {"about": "Harmonic and unscaled. The slab is fixed but for atoms bonded to the adsorbate (unless 6.5 or more times as heavy as their partner), so some modes are partly the slab's. The zero-point change is with all of it fixed. The adsorbed list has only modes with over 12% of their kinetic energy on the adsorbate, so it may lack the Ti–O and Mg–Cl stretching against the surface, in which mostly the slab's lighter atom moves. Modes against the surface are rough, and those under 100 cm⁻¹ aren't listed.", "free_per_cm": [505, 502, 502, 384, 133, 133, 133, 113, 113], "adsorbed_per_cm": [749, 424, 424, 376, 376, 338, 284, 262, 262, 241, 202, 191, 162, 162, 122, 122, 109, 108], "change_of_zero_point_energy_on_adsorption_eV": 0.04}, "structure": {"about": "In Å, from the slab's nearest atom, with z along the outward normal.", "cell_ang": [[11.866, 0.0, 0.0], [0.0, 11.866, 0.0], [0.0, 0.0, 25.0]], "adsorbate": ["Ti 0.00 0.00 1.77", "Cl -1.61 1.61 2.18", "Cl 1.61 -1.61 2.18", "Cl -1.61 -1.61 2.18", "Cl 1.61 1.61 2.18"], "nearest_atoms_of_the_slab": ["O 0.00 0.00 0.00", "Mg 1.60 1.60 -0.47", "Mg -1.60 1.60 -0.47", "Mg 1.60 -1.60 -0.47", "Mg -1.60 -1.60 -0.47", "O 3.00 3.00 -0.57", "O 3.00 -3.00 -0.57", "O -3.00 3.00 -0.57", "O -3.00 -3.00 -0.56", "O 2.96 0.00 -0.56", "O 0.00 2.96 -0.56", "O 0.00 -2.96 -0.56", "O -2.96 0.00 -0.56", "Mg 0.00 0.00 -2.74"]}}, "orbital_levels_from_the_vacuum_eV": {"about": "A thin slab's edges differ from a thick crystal's, and may be those of either face. An empty level within 1.2 eV of the vacuum is left out.", "r²SCAN+rVV10": {"clean_slab_over_the_whole_zone": {"highest_filled": -5.45, "lowest_empty": -1.36}, "free_adsorbate": {"highest_filled": -8.6, "lowest_empty": -4.53}, "with_the_adsorbate_on_the_mesh": {"highest_filled": -6.46, "lowest_empty": -4.42, "shares_of_those_on_the_adsorbate": [0.0, 0.98]}}, "HSE06": {"clean_slab_over_the_whole_zone": {"highest_filled": -6.1, "lowest_empty": -1.22}, "free_adsorbate": {"highest_filled": -9.23, "lowest_empty": -4.11}, "with_the_adsorbate_on_the_mesh": {"highest_filled": -7.16, "lowest_empty": -3.92, "shares_of_those_on_the_adsorbate": [0.0, 0.98]}}}, "runs_below": "They are those on the slab with its adsorbate, and any that ran out of memory. The references' had like inputs, and are left out with their warnings. The first steps were stopped after six on purpose, which the DFT code can call a failure.", "run_times": ["relaxations with a learned potential, and not DFT (101 atoms): 23 s on one shared H100.", "search for poses with the learned potential PET-MAD-S 1.6.0 and D3 (101 atoms): 874 s on 16 vCPUs (AMD EPYC).", "r²SCAN+rVV10 first steps from several poses in the DFT code, 2 runs (101 atoms): 270 to 294 s each on 8 vCPUs (AMD EPYC).", "r²SCAN+rVV10 relaxation (101 atoms): 159 s on 8 vCPUs (AMD EPYC).", "r²SCAN+rVV10 forces at displaced structures, for vibrations, in the DFT code (101 atoms): 1,857 s on 8 vCPUs (AMD EPYC).", "r²SCAN+rVV10 single point (101 atoms): 208 s on 8 vCPUs (AMD EPYC).", "rev-vdW-DF2 and RPBE single points (101 atoms): 44 s on 8 vCPUs (AMD EPYC).", "HSE06 single point (101 atoms): 20 s on one H200.", "ωB97M-V single point (101 atoms): 21 s on one H200."]}